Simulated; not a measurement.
{"material": "amorphous Ga₀.₇Si₀.₃O₁.₆₅ on 4H-SiC", "family": "amorphous insulators on GaN and silicon carbide", "design": {"channel": "4H-SiC", "host": "Ga", "guest": "Si", "share": 0.3, "nitrogen": 0}, "what": "one periodic stack of amorphous Ga₀.₇Si₀.₃O₁.₆₅ and 4H-SiC(0001), with two interfaces", "formula": "Ga30C120H24O83Si133", "method": "Quenched from the melt with the learned potential PET-MAD, and partly relaxed in r²SCAN with the channel's inner planes held. The barriers use this stack's line-up, HSE06 edges for the channel, and dielectric-dependent PBE0 edges for the vibrating glass. The channel is two mirrored halves, whose backs are capped with hydrogen and face each other across a gap.", "check_against_measurements": {"summary": "Barriers for holes were compared with 18 photoemission values from three groups, mostly of simple oxides on GaN. A change of insulator within one group's values was 0.63 eV off, against 1.03 eV for predicting no change, but among the metal oxides alone it was hardly better than predicting no change. Barriers for electrons failed the same check (1.6 eV off, no better than no change), and oxynitrides, the interface's own dipole and the other properties are unchecked.", "properties": {"barrier for holes": {"bar": "missed, with an error in a change of 0.63 eV, where 0.5 was allowed and predicting no change gives 1.03", "least_change_taken_as_resolved": "0.65 eV"}}, "failed": {"barrier for electrons": "an error in a change of 1.63 eV, against a bar of 0.50 and 1.60 for predicting no change"}}, "known_limit": "Against 12 measured cases on GaN and SiC, ten of this method's conduction edges were within about 0.8 eV, as often high as low. MgO's was about 3 eV too low, and that of an oxide of Al and Ti 1.5 eV too high. So a change in the barrier for electrons between insulators was no better than predicting none.", "caveats": ["By our own rule, a cell is partly crystallised if its cations' strongest Bragg peak is over half a perfect crystal's. Glassy ones have 0.15 to 0.4 of it, and some lie between.", "The hybrid's gaps of these glasses can miss those of real films by about 2 eV either way. Silica's is 9.9 eV against a measured 8.9 (Afanas'ev and Stesmans, 2000), and MgO's barriers on GaN are 2.3 eV for holes and 0.1 for electrons, against a measured 1.2 and 2.8 (Supardan and colleagues, 2019)."], "quench_ps": 14.1, "partly_crystallised": false, "strongest_bragg_peak_of_the_cations": 0.214, "barriers_ev": {"electrons": 0.519, "holes": 2.378}, "r2scan_gap_at_one_k_point_ev": 2.226, "largest_force_left_ev_angstrom": 0.04, "structure_from_learned_potential": {"lattice_angstrom": [[9.228, 5.328, 0.0], [-9.228, 5.328, 0.0], [0.0, 0.0, 46.887]], "sites_fractional": [["Si", 0.9949, 0.5029, 0.5871], ["Si", 0.1668, 0.8334, 0.5849], ["Si", 0.9986, 0.0055, 0.5836], ["Si", 0.175, 0.3377, 0.5857], ["Si", 0.3372, 0.6716, 0.5825], ["Si", 0.3282, 0.1662, 0.5841], ["Si", 0.5045, 0.5071, 0.5828], ["Si", 0.6683, 0.843, 0.5829], ["Si", 0.4955, 0.0016, 0.5846], ["Si", 0.6638, 0.3384, 0.5859], ["Si", 0.8323, 0.6717, 0.5844], ["Si", 0.8316, 0.1731, 0.5859], ["C", 0.1646, 0.6658, 0.5719], ["C", 0.3297, 0.0007, 0.5711], ["C", 0.1656, 0.1701, 0.5703], ["C", 0.3359, 0.504, 0.5706], ["C", 0.5006, 0.8387, 0.5696], ["C", 0.4977, 0.3354, 0.5716], ["C", 0.6692, 0.6745, 0.5703], ["C", 0.8335, 0.0079, 0.5708], ["C", 0.6643, 0.1709, 0.5721], ["C", 0.8318, 0.503, 0.5716], ["C", 0.0013, 0.837, 0.5717], ["C", 0.0032, 0.3388, 0.574], ["Si", 0.1655, 0.6659, 0.5311], ["Si", 0.3324, 0.9998, 0.5308], ["Si", 0.1664, 0.1673, 0.5306], ["Si", 0.3334, 0.5002, 0.5305], ["Si", 0.5002, 0.8345, 0.5302], ["Si", 0.4999, 0.3334, 0.531], ["Si", 0.6673, 0.6681, 0.5304], ["Si", 0.8332, 0.0017, 0.5306], ["Si", 0.6662, 0.1675, 0.5314], ["Si", 0.8332, 0.5002, 0.5312], ["Si", 0.0005, 0.8339, 0.531], ["Si", 0.0007, 0.3346, 0.532], ["C", 0.1667, 0.5, 0.5175], ["C", 0.3333, 0.8333, 0.5175], ["C", 0.1667, 1.0, 0.5175], ["C", 0.3333, 0.3333, 0.5175], ["C", 0.5, 0.6667, 0.5175], ["C", 0.5, 0.1667, 0.5175], ["C", 0.6667, 0.5, 0.5175], ["C", 0.8333, 0.8333, 0.5175], ["C", 0.6667, 1.0, 0.5175], ["C", 0.8333, 0.3333, 0.5175], ["C", 0.0, 0.6667, 0.5175], ["C", 0.0, 0.1667, 0.5175], ["Si", 0.1667, 0.5, 0.4771], ["Si", 0.3333, 0.8333, 0.4771], ["Si", 0.1667, 1.0, 0.4771], ["Si", 0.3333, 0.3333, 0.4771], ["Si", 0.5, 0.6667, 0.4771], ["Si", 0.5, 0.1667, 0.4771], ["Si", 0.6667, 0.5, 0.4771], ["Si", 0.8333, 0.8333, 0.4771], ["Si", 0.6667, 1.0, 0.4771], ["Si", 0.8333, 0.3333, 0.4771], ["Si", 0.0, 0.6667, 0.4771], ["Si", 0.0, 0.1667, 0.4771], ["C", 0.1667, 0.6667, 0.4636], ["C", 0.3333, 0.0, 0.4636], ["C", 0.1667, 0.1667, 0.4636], ["C", 0.3333, 0.5, 0.4636], ["C", 0.5, 0.8333, 0.4636], ["C", 0.5, 0.3333, 0.4636], ["C", 0.6667, 0.6667, 0.4636], ["C", 0.8333, 0.0, 0.4636], ["C", 0.6667, 0.1667, 0.4636], ["C", 0.8333, 0.5, 0.4636], ["C", 0.0, 0.8333, 0.4636], ["C", 0.0, 0.3333, 0.4636], ["Si", 0.1667, 0.6667, 0.4234], ["Si", 0.3333, 0.0, 0.4234], ["Si", 0.1667, 0.1667, 0.4234], ["Si", 0.3333, 0.5, 0.4234], ["Si", 0.5, 0.8333, 0.4234], ["Si", 0.5, 0.3333, 0.4234], ["Si", 0.6667, 0.6667, 0.4234], ["Si", 0.8333, 0.0, 0.4234], ["Si", 0.6667, 0.1667, 0.4234], ["Si", 0.8333, 0.5, 0.4234], ["Si", 0.0, 0.8333, 0.4234], ["Si", 0.0, 0.3333, 0.4234], ["C", 1.0, 0.5, 0.4101], ["C", 0.1667, 0.8333, 0.4101], ["C", 0.0, 0.0, 0.4101], ["C", 0.1667, 0.3333, 0.4101], ["C", 0.3333, 0.6667, 0.4101], ["C", 0.3333, 0.1667, 0.4101], ["C", 0.5, 0.5, 0.4101], ["C", 0.6667, 0.8333, 0.4101], ["C", 0.5, 1.0, 0.4101], ["C", 0.6667, 0.3333, 0.4101], ["C", 0.8333, 0.6667, 0.4101], ["C", 0.8333, 0.1667, 0.4101], ["Si", 1.0, 0.5, 0.3697], ["Si", 0.1667, 0.8333, 0.3697], ["Si", 0.0, 0.0, 0.3697], ["Si", 0.1667, 0.3333, 0.3697], ["Si", 0.3333, 0.6667, 0.3697], ["Si", 0.3333, 0.1667, 0.3697], ["Si", 0.5, 0.5, 0.3697], ["Si", 0.6667, 0.8333, 0.3697], ["Si", 0.5, 1.0, 0.3697], ["Si", 0.6667, 0.3333, 0.3697], ["Si", 0.8333, 0.6667, 0.3697], ["Si", 0.8333, 0.1667, 0.3697], ["C", 0.1667, 0.6667, 0.3562], ["C", 0.3333, 0.0, 0.3562], ["C", 0.1667, 0.1667, 0.3562], ["C", 0.3333, 0.5, 0.3562], ["C", 0.5, 0.8333, 0.3562], ["C", 0.5, 0.3333, 0.3562], ["C", 0.6667, 0.6667, 0.3562], ["C", 0.8333, 0.0, 0.3562], ["C", 0.6667, 0.1667, 0.3562], ["C", 0.8333, 0.5, 0.3562], ["C", 0.0, 0.8333, 0.3562], ["C", 0.0, 0.3333, 0.3562], ["H", 0.1667, 0.6667, 0.3334], ["H", 0.3333, 0.0, 0.3334], ["H", 0.1667, 0.1667, 0.3334], ["H", 0.3333, 0.5, 0.3334], ["H", 0.5, 0.8333, 0.3334], ["H", 0.5, 0.3333, 0.3334], ["H", 0.6667, 0.6667, 0.3334], ["H", 0.8333, 0.0, 0.3334], ["H", 0.6667, 0.1667, 0.3334], ["H", 0.8333, 0.5, 0.3334], ["H", 0.0, 0.8333, 0.3334], ["H", 0.0, 0.3333, 0.3334], ["Si", 0.0027, 0.4997, 1.0], ["Si", 0.1641, 0.8287, 0.9997], ["Si", 0.9962, 0.9917, 0.9989], ["Si", 0.1702, 0.3326, 0.0076], ["Si", 0.3345, 0.6706, 0.0], ["Si", 0.3359, 0.1623, 0.998], ["Si", 0.5067, 0.499, 0.9974], ["Si", 0.6668, 0.8335, 0.0001], ["Si", 0.4973, 0.9976, 0.9994], ["Si", 0.6713, 0.3302, 0.999], ["Si", 0.8351, 0.6657, 0.001], ["Si", 0.8419, 0.1669, 0.9998], ["C", 0.1664, 0.6638, 0.0139], ["C", 0.3321, 0.9973, 0.0132], ["C", 0.1669, 0.1629, 0.0119], ["C", 0.3382, 0.5009, 0.012], ["C", 0.5015, 0.8341, 0.0137], ["C", 0.5024, 0.3313, 0.0119], ["C", 0.6666, 0.6659, 0.013], ["C", 0.8345, 0.9983, 0.0133], ["C", 0.6699, 0.1634, 0.0124], ["C", 0.8354, 0.4972, 0.0135], ["C", 0.0009, 0.832, 0.0144], ["C", 0.0037, 0.3352, 0.0142], ["Si", 0.1663, 0.6666, 0.0537], ["Si", 0.3333, 0.9996, 0.0533], ["Si", 0.1667, 0.1649, 0.0538], ["Si", 0.3351, 0.501, 0.0539], ["Si", 0.5004, 0.8342, 0.0537], ["Si", 0.5011, 0.3331, 0.0528], ["Si", 0.6666, 0.6664, 0.0534], ["Si", 0.8329, 0.999, 0.0535], ["Si", 0.6668, 0.1656, 0.0531], ["Si", 0.8337, 0.4996, 0.0536], ["Si", 0.0, 0.8331, 0.0538], ["Si", 0.0, 0.3341, 0.0547], ["C", 0.1667, 0.5, 0.067], ["C", 0.3333, 0.8333, 0.067], ["C", 0.1667, 1.0, 0.067], ["C", 0.3333, 0.3333, 0.067], ["C", 0.5, 0.6667, 0.067], ["C", 0.5, 0.1667, 0.067], ["C", 0.6667, 0.5, 0.067], ["C", 0.8333, 0.8333, 0.067], ["C", 0.6667, 1.0, 0.067], ["C", 0.8333, 0.3333, 0.067], ["C", 0.0, 0.6667, 0.067], ["C", 0.0, 0.1667, 0.067], ["Si", 0.1667, 0.5, 0.1074], ["Si", 0.3333, 0.8333, 0.1074], ["Si", 0.1667, 1.0, 0.1074], ["Si", 0.3333, 0.3333, 0.1074], ["Si", 0.5, 0.6667, 0.1074], ["Si", 0.5, 0.1667, 0.1074], ["Si", 0.6667, 0.5, 0.1074], ["Si", 0.8333, 0.8333, 0.1074], ["Si", 0.6667, 1.0, 0.1074], ["Si", 0.8333, 0.3333, 0.1074], ["Si", 0.0, 0.6667, 0.1074], ["Si", 0.0, 0.1667, 0.1074], ["C", 0.1667, 0.6667, 0.1209], ["C", 0.3333, 0.0, 0.1209], ["C", 0.1667, 0.1667, 0.1209], ["C", 0.3333, 0.5, 0.1209], ["C", 0.5, 0.8333, 0.1209], ["C", 0.5, 0.3333, 0.1209], ["C", 0.6667, 0.6667, 0.1209], ["C", 0.8333, 0.0, 0.1209], ["C", 0.6667, 0.1667, 0.1209], ["C", 0.8333, 0.5, 0.1209], ["C", 0.0, 0.8333, 0.1209], ["C", 0.0, 0.3333, 0.1209], ["Si", 0.1667, 0.6667, 0.1611], ["Si", 0.3333, 0.0, 0.1611], ["Si", 0.1667, 0.1667, 0.1611], ["Si", 0.3333, 0.5, 0.1611], ["Si", 0.5, 0.8333, 0.1611], ["Si", 0.5, 0.3333, 0.1611], ["Si", 0.6667, 0.6667, 0.1611], ["Si", 0.8333, 0.0, 0.1611], ["Si", 0.6667, 0.1667, 0.1611], ["Si", 0.8333, 0.5, 0.1611], ["Si", 0.0, 0.8333, 0.1611], ["Si", 0.0, 0.3333, 0.1611], ["C", 1.0, 0.5, 0.1744], ["C", 0.1667, 0.8333, 0.1744], ["C", 0.0, 0.0, 0.1744], ["C", 0.1667, 0.3333, 0.1744], ["C", 0.3333, 0.6667, 0.1744], ["C", 0.3333, 0.1667, 0.1744], ["C", 0.5, 0.5, 0.1744], ["C", 0.6667, 0.8333, 0.1744], ["C", 0.5, 1.0, 0.1744], ["C", 0.6667, 0.3333, 0.1744], ["C", 0.8333, 0.6667, 0.1744], ["C", 0.8333, 0.1667, 0.1744], ["Si", 1.0, 0.5, 0.2148], ["Si", 0.1667, 0.8333, 0.2148], ["Si", 0.0, 0.0, 0.2148], ["Si", 0.1667, 0.3333, 0.2148], ["Si", 0.3333, 0.6667, 0.2148], ["Si", 0.3333, 0.1667, 0.2148], ["Si", 0.5, 0.5, 0.2148], ["Si", 0.6667, 0.8333, 0.2148], ["Si", 0.5, 1.0, 0.2148], ["Si", 0.6667, 0.3333, 0.2148], ["Si", 0.8333, 0.6667, 0.2148], ["Si", 0.8333, 0.1667, 0.2148], ["C", 0.1667, 0.6667, 0.2283], ["C", 0.3333, 0.0, 0.2283], ["C", 0.1667, 0.1667, 0.2283], ["C", 0.3333, 0.5, 0.2283], ["C", 0.5, 0.8333, 0.2283], ["C", 0.5, 0.3333, 0.2283], ["C", 0.6667, 0.6667, 0.2283], ["C", 0.8333, 0.0, 0.2283], ["C", 0.6667, 0.1667, 0.2283], ["C", 0.8333, 0.5, 0.2283], ["C", 0.0, 0.8333, 0.2283], ["C", 0.0, 0.3333, 0.2283], ["H", 0.1667, 0.6667, 0.2511], ["H", 0.3333, 0.0, 0.2511], ["H", 0.1667, 0.1667, 0.2511], ["H", 0.3333, 0.5, 0.2511], ["H", 0.5, 0.8333, 0.2511], ["H", 0.5, 0.3333, 0.2511], ["H", 0.6667, 0.6667, 0.2511], ["H", 0.8333, 0.0, 0.2511], ["H", 0.6667, 0.1667, 0.2511], ["H", 0.8333, 0.5, 0.2511], ["H", 0.0, 0.8333, 0.2511], ["H", 0.0, 0.3333, 0.2511], ["O", 0.32, 0.5296, 0.8732], ["Si", 0.9881, 0.0212, 0.6521], ["O", 0.4662, 0.0228, 0.7184], ["O", 0.7884, 0.7119, 0.7864], ["O", 0.799, 0.4836, 0.9211], ["Ga", 0.4904, 0.8224, 0.9443], ["O", 0.7517, 0.7341, 0.9187], ["Ga", 0.8375, 0.9028, 0.9401], ["O", 0.295, 0.6686, 0.6676], ["O", 0.1486, 0.4096, 0.9208], ["Ga", 0.5914, 0.4692, 0.6501], ["O", 0.5816, 0.9507, 0.916], ["O", 0.9998, 0.4933, 0.9639], ["O", 0.5287, 0.8998, 0.6646], ["Ga", 0.4299, 0.375, 0.7651], ["Ga", 0.158, 0.403, 0.7399], ["Ga", 0.7756, 0.5528, 0.7685], ["O", 0.9873, 0.9774, 0.9648], ["O", 0.8545, 0.6263, 0.8587], ["Ga", 0.0071, 0.9943, 0.7387], ["O", 0.9784, 0.2694, 0.805], ["O", 0.0168, 0.8894, 0.6616], ["Si", 0.1147, 0.9236, 0.7969], ["Si", 0.3771, 0.6424, 0.7809], ["O", 0.6417, 0.1259, 0.8254], ["O", 0.2128, 0.3415, 0.62], ["Ga", 0.8079, 0.358, 0.6475], ["Si", 0.133, 0.8842, 0.6848], ["Ga", 0.8036, 0.6199, 0.8952], ["O", 0.6665, 0.8539, 0.6182], ["Si", 0.2723, 0.2554, 0.641], ["O", 0.5114, 0.4977, 0.9631], ["Si", 0.693, 0.3174, 0.93], ["O", 0.6521, 0.3008, 0.7182], ["Ga", 0.7073, 0.0294, 0.6466], ["O", 0.3576, 0.6837, 0.6175], ["O", 0.8694, 0.0491, 0.9161], ["O", 0.6622, 0.3536, 0.6209], ["O", 0.5089, 0.7434, 0.7228], ["O", 0.831, 0.678, 0.6192], ["O", 0.0582, 0.7068, 0.6762], ["O", 0.0727, 0.2066, 0.7459], ["O", 0.8173, 0.8798, 0.7332], ["O", 0.8234, 0.1833, 0.6207], ["O", 0.58, 0.4966, 0.8944], ["O", 0.0722, 0.4919, 0.7611], ["Si", 0.5269, 0.1791, 0.7377], ["Si", 0.6522, 0.9987, 0.8417], ["Ga", 0.6364, 0.2316, 0.7972], ["O", 0.2668, 0.0512, 0.8113], ["O", 0.8985, 0.5896, 0.7364], ["O", 0.2236, 0.4753, 0.7046], ["Si", 0.1745, 0.7936, 0.8974], ["O", 0.3109, 0.1602, 0.6187], ["Ga", 0.1272, 0.5762, 0.6884], ["O", 0.2263, 0.6777, 0.906], ["O", 0.3296, 0.1503, 0.964], ["O", 0.0116, 0.7305, 0.9117], ["O", 0.536, 0.2189, 0.9178], ["O", 0.0406, 0.009, 0.7802], ["O", 0.7967, 0.4118, 0.7879], ["O", 0.6844, 0.3198, 0.9648], ["Ga", 0.4106, 0.6228, 0.6924], ["Ga", 0.4648, 0.4617, 0.8634], ["O", 0.6788, 0.1803, 0.6651], ["O", 0.03, 0.5828, 0.8231], ["Ga", 0.8107, 0.4601, 0.7053], ["O", 0.4363, 0.6419, 0.9208], ["O", 0.1226, 0.8243, 0.7724], ["O", 0.1486, 0.8079, 0.9657], ["O", 0.8867, 0.1867, 0.9665], ["Ga", 0.3927, 0.0673, 0.9376], ["O", 0.4809, 0.9864, 0.9643], ["Si", 0.2744, 0.5571, 0.9058], ["O", 0.9725, 0.5076, 0.6232], ["Si", 0.0085, 0.6963, 0.8419], ["O", 0.6632, 0.8398, 0.9645], ["O", 0.9396, 0.4217, 0.6845], ["O", 0.1174, 0.9493, 0.7144], ["Si", 0.7381, 0.0691, 0.9047], ["O", 0.5102, 0.3099, 0.8001], ["O", 0.337, 0.4963, 0.7604], ["Ga", 0.5023, 0.0515, 0.6794], ["O", 0.9912, 0.0149, 0.6177], ["O", 0.758, 0.497, 0.668], ["O", 0.3327, 0.7536, 0.7668], ["O", 0.3659, 0.2821, 0.8485], ["O", 0.272, 0.2875, 0.7948], ["O", 0.8368, 0.6623, 0.9668], ["Ga", 0.6899, 0.7526, 0.8133], ["O", 0.4012, 0.2195, 0.7436], ["Ga", 0.0997, 0.6756, 0.7508], ["Ga", 0.3406, 0.8296, 0.6421], ["O", 0.5218, 0.5301, 0.6177], ["O", 0.4901, 0.8658, 0.8498], ["O", 0.7427, 0.9321, 0.8256], ["O", 0.7944, 0.2428, 0.9189], ["O", 0.3038, 0.5931, 0.8116], ["O", 0.3416, 0.6846, 0.9661], ["O", 0.2834, 0.9482, 0.9099], ["O", 0.8472, 0.0106, 0.6652], ["Ga", 0.4029, 0.8337, 0.7319], ["O", 0.1372, 0.163, 0.6622], ["O", 0.5514, 0.6223, 0.8392], ["O", 0.739, 0.0814, 0.8709], ["O", 0.4104, 0.335, 0.6614], ["O", 0.5793, 0.1276, 0.7649], ["O", 0.0166, 0.8289, 0.8231], ["Ga", 0.9844, 0.6571, 0.948], ["O", 0.4774, 0.9881, 0.6188], ["O", 0.5551, 0.7301, 0.7821], ["O", 0.2097, 0.7276, 0.718], ["O", 0.1646, 0.8099, 0.6204], ["O", 0.5491, 0.6238, 0.6688], ["O", 0.2992, 0.9536, 0.6706], ["Ga", 0.9798, 0.6908, 0.64], ["Ga", 0.0722, 0.1973, 0.7865], ["Ga", 0.9769, 0.3273, 0.9395], ["O", 0.1472, 0.7777, 0.8636], ["Ga", 0.9821, 0.4367, 0.7983], ["O", 0.6056, 0.5275, 0.7499], ["Ga", 0.5674, 0.5802, 0.9284], ["Ga", 0.5187, 0.6916, 0.6356], ["Si", 0.3511, 0.2254, 0.8164], ["Ga", 0.4045, 0.6764, 0.844], ["Ga", 0.6612, 0.7327, 0.7491]]}, "structure_after_r2scan": {"lattice_angstrom": [[9.228, 5.328, 0.0], [-9.228, 5.328, 0.0], [0.0, 0.0, 46.887]], "sites_fractional": [["Si", 0.9936, 0.501, 0.5871], ["Si", 0.1664, 0.8326, 0.5847], ["Si", 0.9971, 0.0038, 0.5835], ["Si", 0.1734, 0.3359, 0.5855], ["Si", 0.3361, 0.6701, 0.5826], ["Si", 0.3269, 0.1649, 0.5841], ["Si", 0.5033, 0.5049, 0.5828], ["Si", 0.6668, 0.8407, 0.5829], ["Si", 0.4953, 0.0004, 0.5845], ["Si", 0.6626, 0.3364, 0.5858], ["Si", 0.8314, 0.6701, 0.5844], ["Si", 0.8303, 0.1711, 0.5859], ["C", 0.1639, 0.6647, 0.572], ["C", 0.3296, 0.0002, 0.5711], ["C", 0.1642, 0.1684, 0.5703], ["C", 0.3348, 0.5026, 0.5707], ["C", 0.4996, 0.8371, 0.5696], ["C", 0.4966, 0.3337, 0.5716], ["C", 0.6681, 0.6726, 0.5704], ["C", 0.8321, 0.0059, 0.5708], ["C", 0.6638, 0.1696, 0.572], ["C", 0.8308, 0.5016, 0.5716], ["C", 0.0005, 0.836, 0.5717], ["C", 0.0021, 0.3372, 0.5741], ["Si", 0.1654, 0.6656, 0.5311], ["Si", 0.3323, 0.9998, 0.5309], ["Si", 0.1661, 0.167, 0.5306], ["Si", 0.3334, 0.5001, 0.5306], ["Si", 0.5002, 0.8343, 0.5302], ["Si", 0.4995, 0.3331, 0.531], ["Si", 0.6672, 0.6679, 0.5304], ["Si", 0.8328, 0.0014, 0.5307], ["Si", 0.666, 0.1671, 0.5314], ["Si", 0.833, 0.4999, 0.5312], ["Si", 0.0005, 0.8338, 0.5311], ["Si", 0.0005, 0.3342, 0.532], ["C", 0.1667, 0.5, 0.5175], ["C", 0.3333, 0.8333, 0.5175], ["C", 0.1667, 1.0, 0.5175], ["C", 0.3333, 0.3333, 0.5175], ["C", 0.5, 0.6667, 0.5175], ["C", 0.5, 0.1667, 0.5175], ["C", 0.6667, 0.5, 0.5175], ["C", 0.8333, 0.8333, 0.5175], ["C", 0.6667, 1.0, 0.5175], ["C", 0.8333, 0.3333, 0.5175], ["C", 0.0, 0.6667, 0.5175], ["C", 0.0, 0.1667, 0.5175], ["Si", 0.1667, 0.5, 0.4771], ["Si", 0.3333, 0.8333, 0.4771], ["Si", 0.1667, 1.0, 0.4771], ["Si", 0.3333, 0.3333, 0.4771], ["Si", 0.5, 0.6667, 0.4771], ["Si", 0.5, 0.1667, 0.4771], ["Si", 0.6667, 0.5, 0.4771], ["Si", 0.8333, 0.8333, 0.4771], ["Si", 0.6667, 1.0, 0.4771], ["Si", 0.8333, 0.3333, 0.4771], ["Si", 0.0, 0.6667, 0.4771], ["Si", 0.0, 0.1667, 0.4771], ["C", 0.1667, 0.6667, 0.4636], ["C", 0.3333, 0.0, 0.4636], ["C", 0.1667, 0.1667, 0.4636], ["C", 0.3333, 0.5, 0.4636], ["C", 0.5, 0.8333, 0.4636], ["C", 0.5, 0.3333, 0.4636], ["C", 0.6667, 0.6667, 0.4636], ["C", 0.8333, 0.0, 0.4636], ["C", 0.6667, 0.1667, 0.4636], ["C", 0.8333, 0.5, 0.4636], ["C", 0.0, 0.8333, 0.4636], ["C", 0.0, 0.3333, 0.4636], ["Si", 0.1667, 0.6667, 0.4234], ["Si", 0.3333, 0.0, 0.4234], ["Si", 0.1667, 0.1667, 0.4234], ["Si", 0.3333, 0.5, 0.4234], ["Si", 0.5, 0.8333, 0.4234], ["Si", 0.5, 0.3333, 0.4234], ["Si", 0.6667, 0.6667, 0.4234], ["Si", 0.8333, 0.0, 0.4234], ["Si", 0.6667, 0.1667, 0.4234], ["Si", 0.8333, 0.5, 0.4234], ["Si", 0.0, 0.8333, 0.4234], ["Si", 0.0, 0.3333, 0.4234], ["C", 1.0, 0.5, 0.4101], ["C", 0.1667, 0.8333, 0.4101], ["C", 0.0, 0.0, 0.4101], ["C", 0.1667, 0.3333, 0.4101], ["C", 0.3333, 0.6667, 0.4101], ["C", 0.3333, 0.1667, 0.4101], ["C", 0.5, 0.5, 0.4101], ["C", 0.6667, 0.8333, 0.4101], ["C", 0.5, 1.0, 0.4101], ["C", 0.6667, 0.3333, 0.4101], ["C", 0.8333, 0.6667, 0.4101], ["C", 0.8333, 0.1667, 0.4101], ["Si", 1.0, 0.5, 0.3697], ["Si", 0.1667, 0.8333, 0.3697], ["Si", 0.0, 0.0, 0.3697], ["Si", 0.1667, 0.3333, 0.3697], ["Si", 0.3333, 0.6667, 0.3697], ["Si", 0.3333, 0.1667, 0.3697], ["Si", 0.5, 0.5, 0.3697], ["Si", 0.6667, 0.8333, 0.3697], ["Si", 0.5, 1.0, 0.3697], ["Si", 0.6667, 0.3333, 0.3697], ["Si", 0.8333, 0.6667, 0.3697], ["Si", 0.8333, 0.1667, 0.3697], ["C", 0.1667, 0.6667, 0.3562], ["C", 0.3333, 0.0, 0.3562], ["C", 0.1667, 0.1667, 0.3562], ["C", 0.3333, 0.5, 0.3562], ["C", 0.5, 0.8333, 0.3562], ["C", 0.5, 0.3333, 0.3562], ["C", 0.6667, 0.6667, 0.3562], ["C", 0.8333, 0.0, 0.3562], ["C", 0.6667, 0.1667, 0.3562], ["C", 0.8333, 0.5, 0.3562], ["C", 0.0, 0.8333, 0.3562], ["C", 0.0, 0.3333, 0.3562], ["H", 0.1667, 0.6667, 0.3334], ["H", 0.3333, 0.0, 0.3334], ["H", 0.1667, 0.1667, 0.3334], ["H", 0.3333, 0.5, 0.3334], ["H", 0.5, 0.8333, 0.3334], ["H", 0.5, 0.3333, 0.3334], ["H", 0.6667, 0.6667, 0.3334], ["H", 0.8333, 0.0, 0.3334], ["H", 0.6667, 0.1667, 0.3334], ["H", 0.8333, 0.5, 0.3334], ["H", 0.0, 0.8333, 0.3334], ["H", 0.0, 0.3333, 0.3334], ["Si", 0.0019, 0.4983, 0.0002], ["Si", 0.1639, 0.8277, 0.9997], ["Si", 0.9958, 0.9907, 0.9989], ["Si", 0.169, 0.3312, 0.0069], ["Si", 0.3337, 0.6689, 0.0], ["Si", 0.335, 0.1609, 0.9979], ["Si", 0.5055, 0.4974, 0.9976], ["Si", 0.6665, 0.8322, 0.0002], ["Si", 0.4967, 0.9963, 0.9995], ["Si", 0.6702, 0.3287, 0.999], ["Si", 0.8343, 0.6644, 0.0008], ["Si", 0.8409, 0.1653, 1.0], ["C", 0.1661, 0.6628, 0.0139], ["C", 0.3318, 0.9962, 0.0132], ["C", 0.1665, 0.162, 0.0118], ["C", 0.3372, 0.4995, 0.0121], ["C", 0.5012, 0.8328, 0.0136], ["C", 0.5018, 0.3299, 0.0118], ["C", 0.6665, 0.6649, 0.0129], ["C", 0.8339, 0.9971, 0.0134], ["C", 0.6691, 0.1624, 0.0124], ["C", 0.8343, 0.4959, 0.0134], ["C", 0.0005, 0.8308, 0.0143], ["C", 0.003, 0.334, 0.0143], ["Si", 0.1662, 0.6663, 0.0537], ["Si", 0.3332, 0.9993, 0.0532], ["Si", 0.1666, 0.1649, 0.0538], ["Si", 0.3346, 0.5005, 0.0538], ["Si", 0.5003, 0.834, 0.0536], ["Si", 0.5009, 0.3327, 0.0527], ["Si", 0.6667, 0.6662, 0.0533], ["Si", 0.8327, 0.9987, 0.0535], ["Si", 0.6666, 0.1652, 0.053], ["Si", 0.8335, 0.4995, 0.0535], ["Si", 0.9999, 0.8329, 0.0537], ["Si", 0.0001, 0.334, 0.0547], ["C", 0.1667, 0.5, 0.067], ["C", 0.3333, 0.8333, 0.067], ["C", 0.1667, 1.0, 0.067], ["C", 0.3333, 0.3333, 0.067], ["C", 0.5, 0.6667, 0.067], ["C", 0.5, 0.1667, 0.067], ["C", 0.6667, 0.5, 0.067], ["C", 0.8333, 0.8333, 0.067], ["C", 0.6667, 1.0, 0.067], ["C", 0.8333, 0.3333, 0.067], ["C", 0.0, 0.6667, 0.067], ["C", 0.0, 0.1667, 0.067], ["Si", 0.1667, 0.5, 0.1074], ["Si", 0.3333, 0.8333, 0.1074], ["Si", 0.1667, 1.0, 0.1074], ["Si", 0.3333, 0.3333, 0.1074], ["Si", 0.5, 0.6667, 0.1074], ["Si", 0.5, 0.1667, 0.1074], ["Si", 0.6667, 0.5, 0.1074], ["Si", 0.8333, 0.8333, 0.1074], ["Si", 0.6667, 1.0, 0.1074], ["Si", 0.8333, 0.3333, 0.1074], ["Si", 0.0, 0.6667, 0.1074], ["Si", 0.0, 0.1667, 0.1074], ["C", 0.1667, 0.6667, 0.1209], ["C", 0.3333, 0.0, 0.1209], ["C", 0.1667, 0.1667, 0.1209], ["C", 0.3333, 0.5, 0.1209], ["C", 0.5, 0.8333, 0.1209], ["C", 0.5, 0.3333, 0.1209], ["C", 0.6667, 0.6667, 0.1209], ["C", 0.8333, 0.0, 0.1209], ["C", 0.6667, 0.1667, 0.1209], ["C", 0.8333, 0.5, 0.1209], ["C", 0.0, 0.8333, 0.1209], ["C", 0.0, 0.3333, 0.1209], ["Si", 0.1667, 0.6667, 0.1611], ["Si", 0.3333, 0.0, 0.1611], ["Si", 0.1667, 0.1667, 0.1611], ["Si", 0.3333, 0.5, 0.1611], ["Si", 0.5, 0.8333, 0.1611], ["Si", 0.5, 0.3333, 0.1611], ["Si", 0.6667, 0.6667, 0.1611], ["Si", 0.8333, 0.0, 0.1611], ["Si", 0.6667, 0.1667, 0.1611], ["Si", 0.8333, 0.5, 0.1611], ["Si", 0.0, 0.8333, 0.1611], ["Si", 0.0, 0.3333, 0.1611], ["C", 1.0, 0.5, 0.1744], ["C", 0.1667, 0.8333, 0.1744], ["C", 0.0, 0.0, 0.1744], ["C", 0.1667, 0.3333, 0.1744], ["C", 0.3333, 0.6667, 0.1744], ["C", 0.3333, 0.1667, 0.1744], ["C", 0.5, 0.5, 0.1744], ["C", 0.6667, 0.8333, 0.1744], ["C", 0.5, 1.0, 0.1744], ["C", 0.6667, 0.3333, 0.1744], ["C", 0.8333, 0.6667, 0.1744], ["C", 0.8333, 0.1667, 0.1744], ["Si", 1.0, 0.5, 0.2148], ["Si", 0.1667, 0.8333, 0.2148], ["Si", 0.0, 0.0, 0.2148], ["Si", 0.1667, 0.3333, 0.2148], ["Si", 0.3333, 0.6667, 0.2148], ["Si", 0.3333, 0.1667, 0.2148], ["Si", 0.5, 0.5, 0.2148], ["Si", 0.6667, 0.8333, 0.2148], ["Si", 0.5, 1.0, 0.2148], ["Si", 0.6667, 0.3333, 0.2148], ["Si", 0.8333, 0.6667, 0.2148], ["Si", 0.8333, 0.1667, 0.2148], ["C", 0.1667, 0.6667, 0.2283], ["C", 0.3333, 0.0, 0.2283], ["C", 0.1667, 0.1667, 0.2283], ["C", 0.3333, 0.5, 0.2283], ["C", 0.5, 0.8333, 0.2283], ["C", 0.5, 0.3333, 0.2283], ["C", 0.6667, 0.6667, 0.2283], ["C", 0.8333, 0.0, 0.2283], ["C", 0.6667, 0.1667, 0.2283], ["C", 0.8333, 0.5, 0.2283], ["C", 0.0, 0.8333, 0.2283], ["C", 0.0, 0.3333, 0.2283], ["H", 0.1667, 0.6667, 0.2511], ["H", 0.3333, 0.0, 0.2511], ["H", 0.1667, 0.1667, 0.2511], ["H", 0.3333, 0.5, 0.2511], ["H", 0.5, 0.8333, 0.2511], ["H", 0.5, 0.3333, 0.2511], ["H", 0.6667, 0.6667, 0.2511], ["H", 0.8333, 0.0, 0.2511], ["H", 0.6667, 0.1667, 0.2511], ["H", 0.8333, 0.5, 0.2511], ["H", 0.0, 0.8333, 0.2511], ["H", 0.0, 0.3333, 0.2511], ["O", 0.315, 0.5178, 0.8742], ["Si", 0.9813, 0.0168, 0.6519], ["O", 0.4543, 0.0113, 0.719], ["O", 0.7862, 0.6913, 0.7904], ["O", 0.797, 0.4772, 0.9208], ["Ga", 0.4904, 0.8202, 0.9448], ["O", 0.7501, 0.7312, 0.9186], ["Ga", 0.8367, 0.8998, 0.9402], ["O", 0.2845, 0.6626, 0.6678], ["O", 0.1476, 0.4023, 0.9219], ["Ga", 0.5826, 0.4612, 0.6504], ["O", 0.5815, 0.9454, 0.916], ["O", 0.9988, 0.4913, 0.964], ["O", 0.5212, 0.8936, 0.6648], ["Ga", 0.4206, 0.3656, 0.7656], ["Ga", 0.1493, 0.395, 0.7405], ["Ga", 0.7633, 0.5399, 0.7697], ["O", 0.9863, 0.9756, 0.9648], ["O", 0.8501, 0.6201, 0.8592], ["Ga", 0.9993, 0.9852, 0.7396], ["O", 0.9706, 0.2603, 0.8055], ["O", 0.012, 0.8864, 0.6613], ["Si", 0.1093, 0.9157, 0.7973], ["Si", 0.3713, 0.6334, 0.7818], ["O", 0.6298, 0.109, 0.8254], ["O", 0.2099, 0.3389, 0.6199], ["Ga", 0.8002, 0.3523, 0.6476], ["Si", 0.1258, 0.88, 0.6847], ["Ga", 0.8011, 0.6147, 0.8958], ["O", 0.6633, 0.8499, 0.6184], ["Si", 0.2654, 0.2504, 0.6408], ["O", 0.5095, 0.4954, 0.9633], ["Si", 0.6902, 0.3117, 0.9301], ["O", 0.6394, 0.287, 0.7184], ["Ga", 0.6997, 0.0245, 0.6461], ["O", 0.3559, 0.6811, 0.6177], ["O", 0.8691, 0.045, 0.916], ["O", 0.6588, 0.3488, 0.6208], ["O", 0.4983, 0.7348, 0.7225], ["O", 0.8304, 0.6751, 0.6193], ["O", 0.0508, 0.7023, 0.6762], ["O", 0.0646, 0.1978, 0.7466], ["O", 0.8097, 0.8649, 0.7351], ["O", 0.8195, 0.1792, 0.6208], ["O", 0.5769, 0.4898, 0.8952], ["O", 0.0639, 0.4837, 0.7617], ["Si", 0.5142, 0.167, 0.7383], ["Si", 0.6456, 0.9865, 0.8424], ["Ga", 0.6266, 0.2183, 0.7978], ["O", 0.2631, 0.0441, 0.8108], ["O", 0.885, 0.5766, 0.7369], ["O", 0.214, 0.4685, 0.7052], ["Si", 0.1716, 0.7853, 0.8975], ["O", 0.3071, 0.1569, 0.6187], ["Ga", 0.1173, 0.5697, 0.6887], ["O", 0.2186, 0.666, 0.9062], ["O", 0.3277, 0.1468, 0.9639], ["O", 0.0099, 0.7267, 0.9119], ["O", 0.5332, 0.2115, 0.9178], ["O", 0.0329, 0.0, 0.781], ["O", 0.7862, 0.3957, 0.7875], ["O", 0.6832, 0.3163, 0.9647], ["Ga", 0.3988, 0.6143, 0.6918], ["Ga", 0.459, 0.4511, 0.8647], ["O", 0.6716, 0.1732, 0.6653], ["O", 0.0201, 0.5771, 0.8221], ["Ga", 0.7976, 0.448, 0.7057], ["O", 0.4347, 0.6383, 0.921], ["O", 0.1158, 0.8172, 0.7724], ["O", 0.1494, 0.8075, 0.9656], ["O", 0.8863, 0.1838, 0.9667], ["Ga", 0.3892, 0.0611, 0.9379], ["O", 0.4799, 0.9834, 0.9643], ["Si", 0.2718, 0.5495, 0.9068], ["O", 0.97, 0.5052, 0.6233], ["Si", 0.0032, 0.6895, 0.8422], ["O", 0.6628, 0.8381, 0.9645], ["O", 0.9299, 0.4152, 0.6847], ["O", 0.1076, 0.942, 0.7145], ["Si", 0.7374, 0.0646, 0.9048], ["O", 0.5038, 0.3016, 0.8003], ["O", 0.3282, 0.4873, 0.761], ["Ga", 0.4963, 0.0444, 0.6803], ["O", 0.9871, 0.0119, 0.6175], ["O", 0.7447, 0.4852, 0.6689], ["O", 0.3289, 0.7461, 0.768], ["O", 0.3616, 0.2728, 0.849], ["O", 0.2646, 0.2786, 0.7955], ["O", 0.8364, 0.6604, 0.9665], ["Ga", 0.6844, 0.7389, 0.8141], ["O", 0.3901, 0.2099, 0.744], ["Ga", 0.0836, 0.6638, 0.7512], ["Ga", 0.3381, 0.8266, 0.6419], ["O", 0.5201, 0.5267, 0.6178], ["O", 0.4855, 0.8533, 0.8515], ["O", 0.7342, 0.9187, 0.826], ["O", 0.7924, 0.2372, 0.9191], ["O", 0.2986, 0.5842, 0.8125], ["O", 0.3401, 0.6823, 0.9661], ["O", 0.2837, 0.9395, 0.9099], ["O", 0.8389, 0.0039, 0.6649], ["Ga", 0.3901, 0.8229, 0.7329], ["O", 0.1296, 0.1592, 0.6619], ["O", 0.544, 0.6083, 0.8397], ["O", 0.7366, 0.0753, 0.8709], ["O", 0.4019, 0.3293, 0.6617], ["O", 0.5649, 0.1145, 0.7655], ["O", 0.0166, 0.8269, 0.8244], ["Ga", 0.986, 0.6565, 0.9485], ["O", 0.4789, 0.9856, 0.6188], ["O", 0.5499, 0.7171, 0.7823], ["O", 0.1979, 0.717, 0.719], ["O", 0.1646, 0.8092, 0.6203], ["O", 0.5403, 0.6174, 0.6691], ["O", 0.293, 0.9491, 0.6709], ["Ga", 0.9812, 0.6887, 0.6393], ["Ga", 0.0646, 0.1879, 0.7873], ["Ga", 0.9751, 0.3244, 0.9401], ["O", 0.143, 0.766, 0.8637], ["Ga", 0.9721, 0.4262, 0.7986], ["O", 0.5962, 0.5194, 0.7504], ["Ga", 0.5667, 0.5781, 0.9288], ["Ga", 0.5165, 0.6871, 0.6355], ["Si", 0.3458, 0.2174, 0.8168], ["Ga", 0.4002, 0.6645, 0.845], ["Ga", 0.6421, 0.7206, 0.7474]]}, "definitions": "The barrier for holes is the channel's valence edge less the insulator's, and that for electrons is the insulator's conduction edge less the channel's. By our own rule, the glass's valence edge passes over one filled level for every 20 anions, which in oxides usually puts it 0.2 to 0.7 eV under the highest, and with nitrogen can put it further. Its conduction edge passes over up to as many empty levels that are spread over fewer than ten atoms.", "run_times": ["r²SCAN and HSE06 on the channel's crystal (8 atoms): 8 s on 16 vCPUs (Intel Xeon).", "melt, quench and vibrations of the glass with PET-MAD, 6 runs (122 atoms): 1,129 to 1,487 s each on 4 vCPUs (Intel Xeon).", "r²SCAN relaxation of the glass in the DFT code, 6 runs (122 atoms): 143 to 1,063 s each on 16 vCPUs (AMD EPYC, Intel Xeon).", "levels of the glass in the DFT code, once with HSE06 and twice with dielectric-dependent PBE0, 6 runs (122 atoms): 358 to 1,308 s each on 16 vCPUs (AMD EPYC, Intel Xeon).", "melt and quench of the insulator on the channel with PET-MAD, 10 runs (294 atoms): 701 to 1,653 s each on 16 vCPUs (AMD EPYC, Intel Xeon).", "r²SCAN relaxation of the stack in the DFT code, 10 runs (390 atoms): 196 to 499 s each on 16 vCPUs (AMD EPYC, Intel Xeon)."]}